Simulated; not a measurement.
{"property": "adsorption energy", "adsorbate": "Si2Cl6", "adsorbate_name": "hexachlorodisilane", "adsorbate_formula": "Cl6Si2", "surface": "Ru(0001), with a quarter layer of O in hcp hollows (2×2)", "series": ["Adsorption of Si2Cl6 on metals with adsorbed O, changing the metal, with its usual cover of O", "Adsorption of Si2Cl6 on the metals, nitrides and oxides that meet in selective deposition, changing the surface", "Adsorption of Si2Cl6 on Ru(0001), changing how the surface is ended"], "definition": "The energy of the slab with one adsorbate, less those of the relaxed clean slab and the free adsorbate, so that a negative one means binding. It has no zero-point, thermal or spin–orbit term.", "method": "Plane-wave PAW DFT, with a dipole correction and Gaussian smearing of 0.2 eV, extrapolated to none. r²SCAN+rVV10 relaxed the slabs at a cutoff of 570 eV with a shifted 2×2 mesh, and their energies are single points with a shifted 3×3 mesh. rev-vdW-DF2 and vdW-DF2 each relaxed the lowest structure and its references again, with no search of its own (so a looser form may be lower in it) and with the slab scaled to its own lattice, at 510 eV (570 for vdW-DF2). The free adsorbate is in a box, at Γ with 0.01 eV of smearing. The DFT code's cutoffs are the middle of a smooth edge, and its single points have its search for lower electronic states. The slab's runs have no spin.", "slab": "The slab was cut from the bulk crystal, with 4 atomic layers. The lowest 2 are held at the bulk's places. Its cell has 64 Ru and 4 O, and one adsorbate on one side, which is 0.99 per nm².", "search": "The learned potential PET-MAD with D3 and another learned potential proposed poses from 240 starts and 48 further moves. DFT took a few steps in 13 trials, and went on to relax 4. The search was for the whole molecule, and didn't look for its reactions, whose products may lie much lower. Starts were put in contact, so a barrier may lie between the gas and a structure here.", "known_errors": "This sort of face wasn't checked against measurements. On others r²SCAN+rVV10 mostly bound small adsorbates too strongly, with mean errors of 23% for atoms, radicals and CO on bare metals, 31% for other molecules there and 41% on bare conducting compounds. Against the RPA on its own structures, on Cu, Ru, Mo and TiN, r²SCAN+rVV10 bound molecules more strongly by 0.42 eV on average (44%, in 38 cases), and atoms and radicals by 0.45 eV (12%, in 17). rev-vdW-DF2 did so by 21% and 13%. In 70 random cases, two searches that were at least as thorough as this one differed by over 0.05 eV in five (by up to 1.2 eV, or about 50%), and in a sixth only one of them found a minimum with the molecule whole. So a lower structure is missed in a few per cent or more. In 25 cases, 1.3 to 2 times the area moved the energy by 0.02 eV on average (1%), and 0.19 at most. On ten metallic faces two more held layers moved CO's and O's energies by 0.06 eV on average (2%), and by 0.13 at most.", "adsorption_energy_eV": {"r²SCAN+rVV10": -1.96, "rev-vdW-DF2": null, "vdW-DF2": null}, "why_null": {"rev-vdW-DF2": "It didn't keep this form in that functional. It is split into Cl5Si2 (bonded to the surface's Ru) and Cl (bonded to the surface's Ru). Within the adsorbate 1 Si–Cl bond opened.", "vdW-DF2": "It didn't keep this form in that functional. It is split into Cl5Si2 (bonded to the surface's O) and Cl (bonded to the surface's Ru). Within the adsorbate 1 Si–Cl bond opened. Within the slab 1 Ru–O bond opened."}, "lower_product_from_another_start": {"about": "So in r²SCAN+rVV10 the whole adsorbate is at best metastable. The barrier to this wasn't calculated and may be high, and other products may lie lower.", "binding": "It is split into Cl4Si2 (bonded to the surface's O and Ru) and 2 × Cl (bonded to the surface's Ru). Within the adsorbate 2 Si–Cl bonds opened. Within the slab 1 Ru–O bond opened.", "energy_from_the_same_zero_eV": {"r²SCAN+rVV10": -4.05, "rev-vdW-DF2": -3.59, "vdW-DF2": -2.06}}, "log10_of_the_desorption_rate_per_s": {"about": "Only an estimate, which takes the binding energy for the barrier. Its prefactor of 1e16 per second is assumed, and could be off by two or three powers of ten. Each 0.1 eV of error in the energy is about another, and r²SCAN+rVV10 mostly binds too strongly, so the true rate is probably higher. A reaction may come first.", "150 °C": {"r²SCAN+rVV10": -7}, "300 °C": {"r²SCAN+rVV10": -1}}, "in_r²SCAN+rVV10": {"geometry": {"about": "A bond here is a distance within 0.4 Å of the sum of two covalent radii, or 0.3 Å with H.", "binding": "1 of its Si is bonded to 1 O and 1 Ru of the surface; 3 of its Cl are each bonded to 1 Ru of the surface.", "bonds_to_the_surface": {"adsorbate Si (which had bonds to 3 Cl and 1 Si) to surface Ru (which had 1 O among its neighbours)": {"ang": [2.49], "bond_index_ICOBI": [0.34]}, "adsorbate Cl (which had bonds to 1 Si) to surface Ru": {"ang": [2.41, 2.42, 2.56], "bond_index_ICOBI": [0.34, 0.34, 0.21]}, "adsorbate Si (which had bonds to 3 Cl and 1 Si) to surface O (which had bonds to 3 Ru)": {"ang": [1.78], "bond_index_ICOBI": [0.59]}}, "height_of_its_lowest_Cl_over_the_outermost_O_ang": 1.16, "its_most_changed_bonds_free_and_adsorbed_ang": {"Si–Cl": [[2.034, 2.393], [2.034, 2.386], [2.033, 2.2], [2.033, 2.079]], "Si–Si": [[2.327, 2.483]]}, "largest_move_in_the_slab_but_for_H_ang": {"O": 0.27}, "shortest_distance_to_its_periodic_images_ang": 5.96}, "parts_of_the_energy_eV": {"straining_the_slab": 0.51, "straining_the_adsorbate": 3.93, "between_its_periodic_images_without_the_slab": -0.02, "joining_the_two_in_those_shapes": -6.38}, "rVV10's_term_within_the_whole_eV": -1.01, "bader_charges_e": {"net_on_the_adsorbate's_atoms": 0.07, "at_its_closest_bonds_before_and_after": {"surface Ru (which had 1 O among its neighbours)": [0.24, 0.02], "adsorbate Si (which had bonds to 3 Cl and 1 Si)": [2.27, 2.17], "surface O (which had bonds to 3 Ru)": [-0.93, -1.27], "adsorbate Cl (which had bonds to 1 Si)": [-0.76, -0.59]}}, "dipole_of_the_free_adsorbate_debye": 0.0, "work_function_clean_and_covered_eV": [5.29, 5.63], "d_band_centre_of_the_clean_site_from_the_fermi_level_eV": {"Ru": -1.81}, "structure": {"about": "In Å, from the slab's nearest atom, with z along the outward normal.", "cell_ang": [[10.788, 0.0, 0.0], [-5.394, 9.343, 0.0], [0.0, 0.0, 28.0]], "adsorbate": ["Si 0.00 3.69 2.10", "Cl 2.39 1.45 0.95", "Si 0.00 1.44 1.04", "Cl 0.00 0.51 2.90", "Cl -2.39 1.44 0.95", "Cl -1.66 3.90 3.27", "Cl 1.65 3.89 3.28", "Cl 0.00 5.65 1.11"], "nearest_atoms_of_the_slab": ["O 0.00 0.00 0.00", "Ru 2.67 1.45 -1.45", "Ru -2.68 1.45 -1.45", "Ru -0.01 1.54 -1.44", "Ru -0.01 6.11 -1.42", "O -2.70 4.58 -0.28", "O 2.70 4.58 -0.28", "Ru -1.29 3.76 -1.42", "Ru 1.28 3.76 -1.42", "Ru -1.40 -0.91 -1.39", "Ru 1.40 -0.92 -1.38", "O 5.39 -0.11 -0.27", "Ru 3.96 -0.92 -1.38", "Ru -3.97 -0.92 -1.37", "Ru 4.13 3.75 -1.38", "Ru 2.71 6.24 -1.38", "Ru -4.14 3.75 -1.39", "Ru -2.72 6.24 -1.38", "Ru 5.39 1.55 -1.38"]}}, "orbital_levels_from_the_vacuum_eV": {"about": "An empty level within 1.2 eV of the vacuum is left out.", "r²SCAN+rVV10": {"free_adsorbate": {"highest_filled": -7.79, "lowest_empty": -1.72}}}, "runs_below": "They are those on the slab with its adsorbate, and any that ran out of memory. The references' had like inputs, and are left out with their warnings. The first steps were stopped after six on purpose, which the DFT code can call a failure.", "run_times": ["relaxations with a learned potential, and not DFT (76 atoms): 16 s on one shared H100.", "search for poses with the learned potential PET-MAD-S 1.6.0 and D3 (76 atoms): 945 s on 16 vCPUs (Intel Xeon).", "r²SCAN+rVV10 first steps from several poses in the DFT code, 4 runs (76 atoms): 311 to 610 s each on 8 vCPUs (AMD EPYC).", "r²SCAN+rVV10 relaxation, 2 runs (76 atoms): 491 to 843 s each on 8 vCPUs (AMD EPYC, Intel Xeon).", "r²SCAN+rVV10 single point, 2 runs (76 atoms): 330 to 690 s each on 8 vCPUs (AMD EPYC).", "rev-vdW-DF2 relaxation, 2 runs (76 atoms): 220 to 506 s each on 8 vCPUs (AMD EPYC, Intel Xeon).", "rev-vdW-DF2 single point, 2 runs (76 atoms): 77 to 143 s each on 8 vCPUs (AMD EPYC, Intel Xeon).", "vdW-DF2 relaxation, 2 runs (76 atoms): 225 to 1,848 s each on 8 vCPUs (AMD EPYC, Intel Xeon).", "vdW-DF2 single point, 2 runs (76 atoms): 107 to 120 s each on 8 vCPUs (AMD EPYC)."]}